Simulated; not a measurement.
{"formula": "Cs3HS2O8", "space_group": "C2/m", "property": "effective masses", "method": {"name": "r²SCAN without spin–orbit coupling or phonons, as the bare bands' conductivity masses, averaged over each edge's carriers at 300 K", "program": "The DFT code and BoltzTraP2 26.3.1", "known_error": "We have no test on bands as narrow as its holes', whose masses depend strongly on the functional, and whose real carriers often hop as small polarons, while in our tests the electrons' masses of 12 semiconductors were 8% off HSE06's."}, "notes": ["A carrier's mass is the harmonic mean over directions.", "The distance to the next band is the least at one k-point, among the states within 0.1 eV of the edge.", "Coordinates of k are in the reciprocal axes of the conventional cell.", "The remaining notes are on the crystal's structure and ground state.", "The gap in r²SCAN is typically 20 to 30% too narrow, by our tests."], "values": {"electron_mass_mₑ": 0.49, "electron_masses_by_direction_mₑ": {"at 17° from [10−1]": 0.43, "across that direction": 0.52}, "electron_density_of_states_mass_mₑ": 0.48, "effective_density_of_conduction_states_at_300_K_per_cm3": 8.4e+18, "conduction_bottom_at": "Γ", "distance_to_the_next_conduction_band_eV": 1.31, "hole_mass_mₑ": 16, "hole_masses_by_direction_mₑ": {"at 15° from [10−1]": 11, "along b": 21, "along [101]": 22}, "hole_density_of_states_mass_mₑ": 19, "effective_density_of_valence_states_at_300_K_per_cm3": 2.1e+21, "valence_top_at": "zone-boundary point k = (0, 0, 0.5)", "distance_to_the_next_valence_band_eV": 0.0}, "structure": {"cell": {"a": 10.587, "b": 6.238, "c": 8.239, "beta": 111.2}, "sites": [["Cs", "2a", 0, 0, 0], ["Cs", "4i", 0.1974, 0, 0.613], ["H", "2b", 0, 0.5, 0], ["S", "4i", 0.4308, 0, 0.233], ["O", "4i", 0.3012, 0, 0.2589], ["O", "4i", 0.3978, 0, 0.0341], ["O", "8j", 0.0106, 0.3052, 0.3027]], "relaxed_in": "r²SCAN", "starting_structure": "a calculated one, made by putting other elements into a structure from the Materials Project or the Crystallography Open Database and relaxing it with the learned potential PET-OMat"}, "ground_state": {"method": "r²SCAN", "program": "dft", "energy_above_hull_meV_per_atom": 2, "magnetic_order": "none"}, "notes_on_the_results": {"notes": ["The valence band comes within 0.02 eV of its top at Γ too."]}, "run_times": {"this_property": ["r²SCAN single point with band energies, 5 runs (14 atoms, 45 k-points): from 5 s (bands at 58 k-points) to 12 s (bands at 320 k-points) on 16 vCPUs (AMD EPYC), summing to 45 s.", "r²SCAN single point with band energies (14 atoms, 45 k-points, bands at 46 k-points): 8 s on 4 vCPUs (AMD EPYC).", "BoltzTraP2, band interpolation and Boltzmann transport (14 atoms, 6 bands, 557 irreducible k-points): 18 s on 4 vCPUs (Intel Xeon).", "Together these used 14 vCPU-minutes."]}}